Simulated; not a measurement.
{"material": "amorphous B₄₅Si₃₉H₁₆ at 1.946 g/cm³", "nominal_atomic_percent": {"B": 45.0, "H": 16.0, "Si": 39.0}, "how_its_cells_were_made": "Learned potentials (NEPs) cooled 6 melts of about 113 atoms (starting temperature 2200 to 2600 K) at 4.9 to 20 K/ps, at the stated density. Of several coolings of each, the amorphous one of lowest energy was annealed by the learned potential PET-MAD. The amorphous ones were 6 from NEP89. VASP, in r²SCAN+rVV10 without spin, then relaxed each glass's atoms at 0 K. Springs hindered gas molecules from forming while it was hot. The density is an input. So fast a quench leaves far more dangling bonds than a real film has, and the composition may really crystallise or unmix.", "cell": "Number 4 of 6. One cell's values scatter about the glass's.", "atoms_in_the_cell": {"B": 50, "H": 18, "Si": 43}, "structure": {"method": "A learned potential's quench, last relaxed in r²SCAN+rVV10 by our DFT code.", "cubic_cell_side_angstrom": 11.465, "positions_angstrom": {"B": [[1.59, 10.6, 6.51], [9.86, 11.24, 8.81], [0.13, 1.4, 5.29], [0.36, 10.04, 5.27], [10.13, 9.75, 7.95], [0.28, 9.57, 7.26], [5.39, 4.47, 7.18], [4.76, 5.59, 1.2], [3.92, 3.65, 7.97], [6.33, 3.1, 6.03], [6.69, 7.72, 10.97], [9.95, 1.33, 7.99], [5.15, 7.94, 10.31], [6.62, 5.79, 1.61], [2.65, 3.35, 5.2], [9.71, 1.44, 6.21], [5.76, 4.16, 4.64], [0.0, 11.45, 4.11], [3.68, 7.85, 11.26], [7.38, 6.18, 0.08], [5.33, 8.31, 0.68], [10.15, 10.45, 4.58], [11.4, 10.43, 8.92], [1.21, 11.34, 8.08], [2.47, 3.95, 6.92], [10.08, 9.82, 6.21], [11.28, 0.73, 8.93], [4.18, 8.46, 7.7], [3.35, 6.21, 0.17], [3.88, 2.04, 4.83], [3.96, 7.27, 1.42], [9.11, 11.22, 7.29], [5.49, 7.09, 2.08], [9.01, 11.28, 5.6], [5.97, 6.17, 10.16], [5.09, 9.05, 8.95], [9.99, 0.77, 4.55], [4.13, 3.67, 4.21], [5.55, 2.46, 4.54], [5.13, 1.72, 6.08], [6.99, 7.45, 1.21], [1.4, 0.09, 5.05], [11.46, 1.77, 7.28], [1.44, 0.89, 6.64], [5.45, 2.71, 7.52], [3.95, 6.62, 10.1], [3.68, 5.2, 7.16], [4.57, 5.15, 10.9], [2.75, 5.06, 5.65], [6.15, 4.88, 0.08]], "H": [[9.57, 8.79, 8.39], [2.24, 5.8, 0.34], [3.14, 7.61, 2.22], [0.74, 9.05, 4.73], [9.31, 2.16, 8.57], [9.73, 9.75, 3.72], [5.34, 9.46, 0.99], [9.09, 11.25, 9.8], [4.45, 4.69, 1.99], [2.56, 10.26, 10.37], [6.1, 11.4, 0.49], [7.82, 8.09, 1.77], [2.81, 8.64, 11.12], [0.25, 0.02, 2.94], [8.49, 5.9, 11.24], [0.25, 9.88, 9.92], [0.48, 0.7, 0.38], [9.55, 8.76, 6.0]], "Si": [[8.32, 6.54, 4.88], [0.97, 7.54, 7.4], [5.29, 7.7, 4.05], [4.21, 9.86, 4.29], [3.05, 0.45, 3.84], [5.83, 1.21, 1.22], [2.73, 11.37, 9.4], [6.3, 1.68, 9.15], [4.94, 11.07, 8.69], [1.11, 3.71, 10.17], [9.06, 1.72, 2.94], [6.74, 1.22, 3.37], [9.79, 6.08, 3.05], [7.62, 11.26, 8.68], [9.02, 3.83, 3.82], [10.93, 5.63, 7.22], [3.17, 6.83, 8.25], [3.4, 9.7, 6.39], [6.88, 2.87, 11.29], [3.26, 3.62, 2.43], [0.66, 3.67, 7.81], [2.77, 1.73, 10.85], [8.4, 3.12, 6.03], [8.61, 5.31, 6.99], [1.45, 6.49, 5.35], [6.6, 5.79, 8.2], [5.38, 11.25, 6.33], [7.16, 10.82, 4.9], [1.02, 4.17, 2.34], [3.49, 1.45, 1.6], [11.41, 1.6, 10.78], [6.22, 8.0, 7.44], [7.09, 8.48, 5.26], [0.65, 6.42, 3.16], [7.12, 5.07, 3.46], [10.99, 4.12, 0.5], [9.33, 2.34, 0.57], [0.82, 3.07, 4.43], [7.04, 9.07, 9.46], [11.0, 4.95, 4.88], [4.6, 5.67, 5.3], [3.57, 3.68, 9.97], [3.16, 2.05, 6.77]]}}, "density": {"method": "It's an input.", "g_per_cm3": 1.95}, "pressure": {"method": "The static pressure at that density, in r²SCAN+rVV10 by our DFT code.", "known_error": "It was within 1.5 GPa of VASP's in 19 films. It depends on the quench, and isn't a prediction of a deposited film's stress.", "gpa": -1.6}, "thermal_conductivity": {"method": "Calculated by the harmonic theory of Allen and Feldman, in r²SCAN+rVV10 without spin, by our plane-wave PAW DFT code. That relaxed the cell's atoms again at its volume, to 0.003 eV/Å, and found its force constants by perturbation theory, at 500 eV and the k-point (¼, ¼, ¼). They were interpolated to 4×4×4 wavevectors. The long-ranged forces of the Born charges are left out in this cell, where the filled and empty levels at that k-point, which may be a defect's, lie within 0.5 eV, and the levels there are smeared by 0.05 eV. A mode's diffusivity sums its couplings to the others by the heat flux, and we gave that sum's delta function a Gaussian's standard deviation of 1.5 meV, which is four spacings of the lower half of the modes. The modes have Bose–Einstein statistics, and the structure is frozen at every temperature. Anharmonicity, the long free paths of sound waves, any electrons' heat and a film's interfaces are left out.", "known_error": "It failed its check, and can read far too low. For 17 films of silicon nitride, silicon and carbon at room temperature, it gave a median 0.7 of the measured value, and 0.4 to 1.0 for eight in ten. It told them apart no better than one constant does. Hydrogenated silicon came out at a third of the measured value, and a bulk diamond-like carbon at under a tenth. Three carbon films read 0.8 to 1.5 at room temperature, and 0.4 to 0.9 at 100 K.", "cautions": ["Some of these results are doubtful; see the notes after them."], "at_300_k_w_per_m_k": 0.538, "along_x_y_and_z_at_300_k_w_per_m_k": [0.585, 0.499, 0.53], "by_temperature_w_per_m_k": {"100 K": 0.299, "150 K": 0.406, "200 K": 0.471, "250 K": 0.511, "300 K": 0.538, "400 K": 0.569, "500 K": 0.585, "600 K": 0.595}, "notes_on_the_results": {"cautions": ["In this cell, halving or doubling the Gaussian changes the value at 100 K by 13%."]}}, "run_times": ["r²SCAN+rVV10 relaxation, perturbation theory and Allen–Feldman sums in our DFT code (111 atoms): 551 s on 16 vCPUs (AMD EPYC)."]}